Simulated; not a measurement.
{"formula": "ScCrNbO6", "space_group": "P-31c", "property": "orbital make-up of the electronic states", "method": {"name": "r²SCAN+U (U = 1 eV on Cr), with Löwdin's projections of the states", "program": "our DFT code", "known_error": "In our tests on eleven compounds of Cr to Ni, VASP's U, which acts on other orbitals than our DFT code's, gave the d states 1 to 9 points more of the valence edge, in one made the lowest empty state another band's, and moved the d states' centre up by up to 0.4 eV and the anion's p down by up to 0.6 in the five where those were compared, while another choice of orbitals often changes a share by 10 to 60% of itself."}, "notes": ["Our DFT code projects the states on free atoms' orbitals, made orthogonal by Löwdin's method, and our own script averages over energy, so counts and shares are approximate.", "A shell's centre is the mean energy of the middle 80% of its filled states, over all its element's atoms, and its marks are the means around their 10% and 90% points. Its count includes its share of the bonds, so a formally empty shell has one too.", "What a shell has below the lowest energy that is counted, as in the 2s bands of N, O and F, is left out, so its count can be short.", "Energies are from the valence-band top, and states are counted down to −12 eV. A shell may have gaps between its marks, so its centre is a mean and needn't be a level. Weight in a distant band can pull a mark far out, and the centre too.", "The U lowers the filled states of the shell that it acts on and raises the empty ones, so these figures depend on its size.", "The shares of the highest filled and the lowest empty state are means over any states that are degenerate with them. Those within 0.3 eV can differ, since a flatter band nearby can outweigh that state.", "The rest of the states lies in shells that aren't named, such as most elements' outer s, or in no orbital, as between the atoms. Most metals' empty p shells aren't projected on, so their neighbours' counts and shares take in part of that weight.", "The d shell of Sc is wide enough to take in part of the neighbours' states, so its weight in the filled states can be too high.", "The remaining notes are on the crystal's structure and ground state.", "r²SCAN+U can choose the wrong magnetic order, or give one to a crystal that really has none."], "caution": "The crystal's structure or ground state is in some doubt; see the notes after the results.", "values": {"filled_shells": {"Sc 3d": {"electrons_per_atom": 1.1, "centre_eV": -3.42, "lower_mark_eV": -5.1, "upper_mark_eV": -1.2}, "Cr 3d": {"electrons_per_atom": 3.9, "centre_eV": -3.16, "lower_mark_eV": -5.3, "upper_mark_eV": -0.3}, "Nb 4d": {"electrons_per_atom": 2.5, "centre_eV": -4.38, "lower_mark_eV": -5.5, "upper_mark_eV": -2.0}, "O 2p": {"electrons_per_atom": 4.9, "centre_eV": -2.96, "lower_mark_eV": -5.1, "upper_mark_eV": -1.1}}, "shares_within_0.3_eV_of_the_valence_band_top_percent": {"O 2p": 53, "Cr 3d": 41, "Sc 3d": 2, "Nb 4d": 1, "the rest": 3}, "shares_within_0.3_eV_of_the_conduction_band_bottom_percent": {"Cr 3d": 68, "O 2p": 24, "Nb 4d": 3, "Sc 3d": 2, "the rest": 3}, "shares_of_the_highest_filled_state_percent": {"O 2p": 51, "Cr 3d": 43, "Nb 4d": 4, "the rest": 3}, "shares_of_the_lowest_empty_state_percent": {"Cr 3d": 78, "O 2p": 13, "Sc 3d": 4, "Nb 4d": 2, "the rest": 3}, "other_spins_edge_below_the_valence_band_top_eV": 0.71, "other_spins_edge_above_the_conduction_band_bottom_eV": 1.84, "top_and_bottom_have_opposite_spins": false}, "structure": {"cell": {"a": 5.031, "c": 9.1}, "sites": [["Sc", "2b", 0, 0, 0], ["Cr", "2c", "1/3", "2/3", 0.25], ["Nb", "2d", "2/3", "1/3", 0.25], ["O", "12i", 0.0105, 0.3538, 0.1343]], "relaxed_in": "r²SCAN+U (U = 1 eV on Cr)", "starting_structure": "a calculated one from the Alexandria database"}, "ground_state": {"method": "r²SCAN+U", "program": "our DFT code", "energy_above_hull_meV_per_atom": 104, "magnetic_order": "ferromagnetic"}, "notes_on_the_results": {"notes": ["The remaining notes are on the crystal's structure and ground state.", "The electrons with a U may settle in several states, and this is the lowest that a search found in this cell.", "In our tests on oxides of tetravalent or pentavalent Cr, so narrow a gap in r²SCAN with a U was typically a quarter of HSE06's. So it may be several times too narrow, though the only one that we could set against measurement was too wide."]}, "run_times": {"this_property": ["Our DFT code, r²SCAN+U single point with density of states (18 atoms, 196 k-points, 1,014-point k-mesh for the density of states, spin-polarised): 34 s on 16 vCPUs (AMD EPYC)."]}}